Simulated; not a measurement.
{"formula": "Ti4C2BiSb", "space_group": "P-6m2", "property": "Mössbauer parameters", "of": {"nucleus": "121Sb"}, "method": {"name": "r²SCAN", "program": "dft", "known_error": "In our tests its isomer shifts missed 16 measured ones by 0.5 mm/s on average, and its quadrupole couplings missed 83 measured ones of various elements, three of them Sb's, by 10% in the median."}, "notes": ["The parameters are for atoms at rest. Velocities are for the γ ray of 37.13 keV. The coupling is eQVzz, for the ground level's tabulated quadrupole moment Q of −543 mb (Stone, IAEA, INDC(NDS)-0833, 2021).", "The isomer shift is against InSb, from the density at the nucleus by a straight line that is fitted to the measured shifts of 16 sites. In our tests that line put InSb itself at +0.47 mm/s, and not at zero. How well it ranks similar crystals hasn't been tested.", "Spin–orbit coupling is left out, which can move the gradients at and beside Bi and Sb. In our tests it moved some heavy elements' by next to nothing, and Bi's in Bi₂Se₃ by over half."], "structure": {"cell": {"a": 3.265, "c": 13.349}, "sites": [["Ti", "2g", 0, 0, 0.3363], ["Ti", "2h", "1/3", "2/3", 0.1772], ["C", "2i", "2/3", "1/3", 0.2549], ["Bi", "1a", 0, 0, 0], ["Sb", "1d", "1/3", "2/3", 0.5]], "relaxed_in": "r²SCAN", "starting_structure": "a calculated one from the Open Quantum Materials Database"}, "values": {"sites": {"Sb": {"isomer_shift_mm_per_s": -0.07, "quadrupole_coupling_mm_per_s": 11.37, "Vzz_1e21_V_per_m2": -25.9, "asymmetry": 0, "Vzz_axis": "along c"}}}, "ground_state": {"method": "r²SCAN", "program": "dft", "energy_above_hull_meV_per_atom": 47, "magnetic_order": "none"}, "notes_on_the_results": {"notes": ["By Löwdin's projections, Sb's valence shell holds 1.64 s and 3.63 p electrons, of which the p orbital along the axis of Vzz holds 1.39 electrons, and the two across it 1.12 each on average. These counts move charge from anions to cations, so they compare only between sites with like neighbours, and to about 0.03 electron. In our tests such counts followed large changes of a gradient, but not always those of about 10%. In a few test crystals an s electron was worth about −19 mm/s of shift, and a p electron +1."]}, "run_times": {"this_property": ["r²SCAN single point with electric field gradients (8 atoms, 3,750 k-points): 18 s on 16 vCPUs (AMD EPYC).", "r²SCAN single point with electric field gradients (8 atoms, 1,805 k-points): 32 s on 4 vCPUs (AMD EPYC).", "r²SCAN single point (8 atoms, 900 k-points): 29 s on 4 vCPUs (AMD EPYC).", "Together these used 8.9 vCPU-minutes."]}}